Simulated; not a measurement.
{"material": "amorphous Al₀.₈La₀.₂O₁.₀₉N₀.₂₇ on GaN", "family": "amorphous insulators on GaN and silicon carbide", "design": {"channel": "GaN", "host": "Al", "guest": "La", "share": 0.2, "nitrogen": 0.2}, "what": "one cell of amorphous Al₀.₈La₀.₂O₁.₀₉N₀.₂₇", "formula": "Al40La10N14O54", "method": "Quenched from the melt with the learned potential PET-MAD, which also gave the vibrations, and relaxed with its cell in r²SCAN (our DFT code). The gap with vibrations is from one snapshot, so its difference from the gap at rest is noisy. A gap is at Γ. It passes over one filled level for every 20 anions, and up to as many empty ones that are spread over fewer than ten atoms. Our DFT code is version 0.2.0, and VASP is version 6.6.1, in our patched build r10. PET-MAD gives forces in two ways, as the gradient of its energy and by a quicker direct prediction, which needn't agree with it. This cell was quenched with the gradient, and the glasses in the method's own check against measurements with the direct forces. The optical permittivity is from r²SCAN in VASP.", "check_against_measurements": {"summary": "Barriers for holes were compared with 18 photoemission values from three groups, mostly of simple oxides on GaN. A change of insulator within one group's values was 0.63 eV off, against 1.03 eV for predicting no change, but among the metal oxides alone it was hardly better than predicting no change. Barriers for electrons failed the same check (1.6 eV off, no better than no change), and oxynitrides, the interface's own dipole and the other properties are unchecked.", "properties": {"barrier for holes": {"bar": "missed, with an error in a change of 0.63 eV, where 0.5 was allowed and predicting no change gives 1.03", "least_change_taken_as_resolved": "0.65 eV"}}, "failed": {"barrier for electrons": "an error in a change of 1.63 eV, against a bar of 0.50 and 1.60 for predicting no change"}}, "known_limit": "Against 12 measured cases on GaN and SiC, ten of this method's conduction edges were within about 0.8 eV, as often high as low. MgO's was about 3 eV too low, and that of an oxide of Al and Ti 1.5 eV too high. So a change in the barrier for electrons between insulators was no better than predicting none.", "caveats": ["By our own rule, a cell is partly crystallised if its cations' strongest Bragg peak is over half a perfect crystal's. Glassy ones have 0.15 to 0.4 of it, and some lie between.", "The hybrid's gaps of these glasses can miss those of real films by about 2 eV either way. Silica's is 9.9 eV against a measured 8.9 (Afanas'ev and Stesmans, 2000), and MgO's barriers on GaN are 2.3 eV for holes and 0.1 for electrons, against a measured 1.2 and 2.8 (Supardan and colleagues, 2019)."], "quench_ps": 13.8, "partly_crystallised": false, "density_g_cm3": 3.891, "optical_permittivity_zz": 3.421, "gap_ev": {"r2scan": 3.075, "hse06": 3.969, "dielectric_dependent_pbe0": 5.059, "dielectric_dependent_pbe0_with_vibrations": 4.698}, "cations": {"Al": {"anions_around": 4.2, "median_bond_angstrom": 1.807}, "La": {"anions_around": 7.3, "median_bond_angstrom": 2.531}}, "largest_force_left_ev_angstrom": 0.05, "structure_from_learned_potential": {"lattice_angstrom": [[11.464, 0.0, 0.0], [0.0, 11.464, 0.0], [0.0, 0.0, 11.464]], "sites_fractional": [["O", 0.1722, 0.1564, 0.7512], ["Al", 0.5936, 0.2266, 0.2621], ["O", 0.4032, 0.7382, 0.4801], ["O", 0.5806, 0.8176, 0.3391], ["O", 0.5012, 0.1959, 0.6812], ["N", 0.7795, 0.2984, 0.057], ["Al", 0.8927, 0.1541, 0.7749], ["Al", 0.0926, 0.8746, 0.6411], ["La", 0.4421, 0.5938, 0.6245], ["O", 0.3975, 0.6485, 0.2443], ["O", 0.7433, 0.1144, 0.7554], ["Al", 0.8883, 0.5896, 0.8894], ["Al", 0.1002, 0.7793, 0.9271], ["O", 0.9323, 0.096, 0.1372], ["Al", 0.0562, 0.1578, 0.0277], ["Al", 0.5319, 0.0167, 0.1232], ["Al", 0.1095, 0.0305, 0.8159], ["Al", 0.0893, 0.643, 0.4944], ["Al", 0.8037, 0.203, 0.4233], ["O", 0.4362, 0.7721, 0.784], ["O", 0.3712, 0.3533, 0.7429], ["O", 0.8367, 0.968, 0.9943], ["Al", 0.1299, 0.5123, 0.0064], ["O", 0.8176, 0.6166, 0.0274], ["Al", 0.845, 0.3726, 0.6136], ["O", 0.3196, 0.9362, 0.3966], ["La", 0.3043, 0.2258, 0.2351], ["Al", 0.3591, 0.263, 0.6027], ["Al", 0.8049, 0.3496, 0.2047], ["O", 0.5385, 0.0822, 0.2629], ["N", 0.9373, 0.1956, 0.9218], ["O", 0.0078, 0.4238, 0.0251], ["La", 0.6289, 0.6897, 0.8904], ["O", 0.1678, 0.7684, 0.5422], ["Al", 0.1066, 0.5673, 0.7545], ["Al", 0.0765, 0.3844, 0.2123], ["O", 0.5874, 0.3304, 0.8844], ["O", 0.9401, 0.1227, 0.4116], ["N", 0.1541, 0.8659, 0.7909], ["La", 0.9333, 0.8731, 0.4142], ["Al", 0.475, 0.4236, 0.3972], ["Al", 0.2716, 0.4409, 0.8112], ["N", 0.5481, 0.5577, 0.4358], ["O", 0.7018, 0.3302, 0.6674], ["O", 0.2611, 0.5757, 0.7357], ["N", 0.0542, 0.624, 0.8982], ["N", 0.1595, 0.0482, 0.9731], ["O", 0.7483, 0.2227, 0.2803], ["O", 0.6382, 0.8954, 0.849], ["Al", 0.0024, 0.1063, 0.5779], ["La", 0.4206, 0.488, 0.103], ["O", 0.2, 0.7431, 0.3075], ["O", 0.3878, 0.2075, 0.9354], ["O", 0.5632, 0.9473, 0.6392], ["O", 0.7061, 0.1216, 0.5148], ["O", 0.9565, 0.8076, 0.6182], ["N", 0.9664, 0.0212, 0.7229], ["La", 0.2205, 0.8956, 0.1601], ["Al", 0.4938, 0.6894, 0.362], ["Al", 0.3191, 0.0756, 0.9575], ["La", 0.9686, 0.6425, 0.1851], ["O", 0.8198, 0.3477, 0.4635], ["Al", 0.2269, 0.4026, 0.4604], ["N", 0.604, 0.8725, 0.0931], ["O", 0.1209, 0.4109, 0.7856], ["Al", 0.6259, 0.2615, 0.0199], ["O", 0.9306, 0.4298, 0.2458], ["O", 0.7715, 0.7461, 0.5392], ["O", 0.1849, 0.1021, 0.3242], ["O", 0.3767, 0.0314, 0.0984], ["O", 0.2497, 0.7814, 0.9827], ["O", 0.0399, 0.9521, 0.2461], ["O", 0.6974, 0.455, 0.226], ["La", 0.7822, 0.9116, 0.6936], ["O", 0.826, 0.8801, 0.2326], ["Al", 0.2327, 0.0498, 0.4588], ["Al", 0.6849, 0.9545, 0.9842], ["Al", 0.9269, 0.9341, 0.1243], ["Al", 0.5034, 0.9152, 0.7725], ["N", 0.1065, 0.9946, 0.5321], ["O", 0.36, 0.4318, 0.2895], ["Al", 0.6553, 0.1838, 0.65], ["Al", 0.6815, 0.8186, 0.2201], ["O", 0.7378, 0.6748, 0.2345], ["Al", 0.7069, 0.5704, 0.1285], ["O", 0.2036, 0.5543, 0.4372], ["Al", 0.0388, 0.1158, 0.2679], ["O", 0.3468, 0.1395, 0.5088], ["N", 0.1549, 0.5335, 0.1678], ["O", 0.1558, 0.3435, 0.3433], ["Al", 0.682, 0.4222, 0.7907], ["Al", 0.8729, 0.6694, 0.6372], ["O", 0.2723, 0.4692, 0.959], ["Al", 0.8185, 0.1361, 0.0313], ["O", 0.1985, 0.3129, 0.5825], ["N", 0.9532, 0.2515, 0.6513], ["La", 0.517, 0.9914, 0.4515], ["O", 0.532, 0.2861, 0.3831], ["O", 0.8252, 0.5249, 0.6064], ["La", 0.7535, 0.554, 0.418], ["O", 0.5815, 0.5784, 0.0447], ["Al", 0.4657, 0.2593, 0.8197], ["O", 0.0223, 0.8202, 0.0586], ["O", 0.5281, 0.2965, 0.1365], ["O", 0.5863, 0.5421, 0.7634], ["Al", 0.105, 0.2828, 0.7004], ["N", 0.8305, 0.4479, 0.8423], ["Al", 0.2529, 0.5933, 0.2837], ["Al", 0.8921, 0.3509, 0.9533], ["O", 0.3834, 0.9726, 0.8547], ["O", 0.9759, 0.6701, 0.3926], ["O", 0.0302, 0.5958, 0.6285], ["Al", 0.2718, 0.798, 0.4344], ["O", 0.3783, 0.3982, 0.5173], ["N", 0.6438, 0.1029, 0.0262], ["N", 0.1064, 0.2352, 0.1563], ["O", 0.8264, 0.6982, 0.7895], ["Al", 0.3045, 0.8338, 0.8476]]}, "structure_after_r2scan": {"lattice_angstrom": [[11.202, 0.115, -0.105], [0.115, 11.602, -0.012], [-0.105, -0.012, 11.588]], "sites_fractional": [["O", 0.1728, 0.1534, 0.7533], ["Al", 0.5888, 0.2259, 0.2603], ["O", 0.4043, 0.749, 0.4788], ["O", 0.5886, 0.8166, 0.3396], ["O", 0.5016, 0.1968, 0.6771], ["N", 0.7757, 0.2955, 0.0552], ["Al", 0.8942, 0.1499, 0.7731], ["Al", 0.0799, 0.8808, 0.6463], ["La", 0.4415, 0.6015, 0.6216], ["O", 0.3914, 0.6625, 0.2471], ["O", 0.7428, 0.1135, 0.7512], ["Al", 0.8921, 0.5862, 0.8958], ["Al", 0.1038, 0.7736, 0.9285], ["O", 0.9328, 0.0957, 0.1371], ["Al", 0.0593, 0.1574, 0.0271], ["Al", 0.5391, 0.0172, 0.1251], ["Al", 0.1118, 0.0288, 0.8177], ["Al", 0.085, 0.6471, 0.5012], ["Al", 0.8002, 0.2039, 0.4207], ["O", 0.4385, 0.7726, 0.7741], ["O", 0.3647, 0.3451, 0.7411], ["O", 0.8442, 0.9662, 0.9931], ["Al", 0.1323, 0.5096, 0.0098], ["O", 0.8213, 0.6193, 0.0307], ["Al", 0.8448, 0.3691, 0.6112], ["O", 0.3116, 0.937, 0.3855], ["La", 0.3027, 0.2346, 0.2438], ["Al", 0.36, 0.2604, 0.5995], ["Al", 0.7943, 0.3536, 0.1992], ["O", 0.5429, 0.0815, 0.2644], ["N", 0.936, 0.193, 0.9205], ["O", 0.0134, 0.416, 0.0259], ["La", 0.6322, 0.6869, 0.8812], ["O", 0.1613, 0.775, 0.5396], ["Al", 0.1091, 0.5679, 0.759], ["Al", 0.0693, 0.388, 0.2033], ["O", 0.5857, 0.3268, 0.8818], ["O", 0.9369, 0.1193, 0.4117], ["N", 0.1494, 0.8608, 0.7931], ["La", 0.9653, 0.8808, 0.4046], ["Al", 0.4707, 0.4279, 0.3992], ["Al", 0.2765, 0.4395, 0.8149], ["N", 0.5456, 0.5599, 0.4354], ["O", 0.7016, 0.3302, 0.6681], ["O", 0.2669, 0.5742, 0.743], ["N", 0.0591, 0.6195, 0.9034], ["N", 0.1611, 0.0454, 0.973], ["O", 0.7453, 0.2297, 0.2789], ["O", 0.6381, 0.8934, 0.8511], ["Al", 0.004, 0.1076, 0.5769], ["La", 0.4277, 0.4926, 0.1083], ["O", 0.1853, 0.7409, 0.3112], ["O", 0.3959, 0.1958, 0.93], ["O", 0.5598, 0.9524, 0.64], ["O", 0.7005, 0.1259, 0.5099], ["O", 0.9452, 0.8107, 0.6052], ["N", 0.9706, 0.0178, 0.7173], ["La", 0.2398, 0.8806, 0.1558], ["Al", 0.4947, 0.6948, 0.3634], ["Al", 0.3229, 0.0707, 0.9584], ["La", 0.9693, 0.6526, 0.1922], ["O", 0.8166, 0.3462, 0.4631], ["Al", 0.217, 0.4042, 0.4647], ["N", 0.6117, 0.8746, 0.0973], ["O", 0.1228, 0.4117, 0.7811], ["Al", 0.6189, 0.2562, 0.0173], ["O", 0.9205, 0.4349, 0.2398], ["O", 0.7389, 0.7335, 0.5749], ["O", 0.1787, 0.1253, 0.3411], ["O", 0.3807, 0.0269, 0.0986], ["O", 0.2601, 0.7739, 0.9777], ["O", 0.0597, 0.961, 0.239], ["O", 0.6813, 0.4593, 0.2161], ["La", 0.7767, 0.9075, 0.69], ["O", 0.8443, 0.8709, 0.2286], ["Al", 0.2336, 0.0517, 0.4592], ["Al", 0.6894, 0.9508, 0.9853], ["Al", 0.9387, 0.9357, 0.1208], ["Al", 0.5027, 0.9157, 0.7705], ["N", 0.1096, 0.9939, 0.5338], ["O", 0.356, 0.449, 0.2911], ["Al", 0.6558, 0.1851, 0.646], ["Al", 0.691, 0.8176, 0.2219], ["O", 0.7441, 0.6725, 0.2366], ["Al", 0.7071, 0.5764, 0.1264], ["O", 0.2016, 0.5567, 0.4461], ["Al", 0.042, 0.1216, 0.2629], ["O", 0.3538, 0.1338, 0.5096], ["N", 0.1531, 0.5351, 0.1675], ["O", 0.1501, 0.358, 0.3393], ["Al", 0.6793, 0.4186, 0.7924], ["Al", 0.8669, 0.666, 0.6434], ["O", 0.2776, 0.4621, 0.9629], ["Al", 0.8181, 0.1347, 0.0286], ["O", 0.1932, 0.305, 0.5773], ["N", 0.9529, 0.2481, 0.6528], ["La", 0.5175, 0.987, 0.4505], ["O", 0.5187, 0.2891, 0.3733], ["O", 0.8332, 0.5196, 0.6058], ["La", 0.7563, 0.5523, 0.4187], ["O", 0.5784, 0.5933, 0.0417], ["Al", 0.4652, 0.2531, 0.8155], ["O", 0.0341, 0.8182, 0.0612], ["O", 0.5209, 0.292, 0.1336], ["O", 0.5808, 0.5377, 0.7623], ["Al", 0.1078, 0.2811, 0.7018], ["N", 0.8265, 0.4501, 0.8506], ["Al", 0.2521, 0.5888, 0.2889], ["Al", 0.8905, 0.3478, 0.9551], ["O", 0.3809, 0.9671, 0.8537], ["O", 0.9648, 0.6684, 0.4015], ["O", 0.031, 0.6071, 0.6366], ["Al", 0.2655, 0.8018, 0.4323], ["O", 0.3744, 0.3951, 0.5159], ["N", 0.6459, 0.0997, 0.0259], ["N", 0.1066, 0.2358, 0.1564], ["O", 0.8347, 0.695, 0.796], ["Al", 0.3059, 0.8293, 0.8435]]}, "run_times": ["r²SCAN and HSE06 on the channel's crystal in our DFT code (4 atoms): 11 s on 16 vCPUs (Intel Xeon).", "melt and quench of the insulator on the channel with PET-MAD, 10 runs (306 atoms): 1,052 to 4,009 s each on 16 vCPUs (AMD EPYC, Intel Xeon).", "r²SCAN relaxation of the stack in our DFT code, 10 runs (396 atoms): 361 to 1,203 s each on 16 vCPUs (AMD EPYC, Intel Xeon).", "melt, quench and vibrations of the glass with PET-MAD, on its energy's gradient, 6 runs (118 atoms): 2,925 to 10,818 s each on 4 vCPUs (AMD EPYC).", "r²SCAN relaxation of the glass in our DFT code, 6 runs (118 atoms): 113 to 396 s each on 16 vCPUs (AMD EPYC, Intel Xeon).", "levels of the glass in our DFT code, once with HSE06 and twice with dielectric-dependent PBE0, 6 runs (118 atoms): 225 to 606 s each on 16 vCPUs (AMD EPYC, Intel Xeon)."]}